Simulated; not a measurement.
{"formula": "SrGa2Ge2O8", "space_group": "P2_1/c", "property": "point defect", "of": {"defect": "interstitial H"}, "method": {"name": "HSE06 supercell at one k-point, with the atoms held where r²SCAN left them after a search in PBEsol, and corrected for its size", "program": "VASP 6.6.1, with our DFT code for the band gap and the permittivities, and pydefect 0.10.1 for the correction", "known_error": "This sort of defect wasn't checked systematically, but donors' levels deeper than 0.1 eV were 0.3 eV from measured ones on average, and anion vacancies' 0.5 eV."}, "notes": ["Charges from +1 to −1 were calculated, in a supercell of 104 atoms whose images lie 12.5 Å apart. There, at one mean-value k-point, away from Γ, VASP relaxed eleven defect structures with PBEsol, and then, with r²SCAN, the best at each charge that the defect held. A relaxation stops, often at its first step in the second functional, once it is predicted to gain under 4 meV more in the first or 8 meV in the second, and that gain is counted. One that runs out of steps may have up to 50 meV left. The size correction (after Kumagai and Oba) uses a static permittivity of 7.0 to 7.6 by axis.", "Only its likeliest places were calculated, so a lower one may have been missed. Only the nearest neighbours are listed, so longer bonds may be left out.", "The remaining notes are on the crystal's structure and ground state.", "The gap in r²SCAN is typically 20 to 30% too narrow, by our tests."], "caution": "Some of these results are doubtful; see the notes after them.", "structure": {"cell": {"a": 8.592, "b": 9.694, "c": 9.214, "beta": 90.51}, "sites": [["Sr", "4e", 0.2499, 0.0869, 0.1152], ["Ga", "4e", 0.069, 0.6934, 0.0532], ["Ga", "4e", 0.4329, 0.0762, 0.7348], ["Ge", "4e", 0.0618, 0.0799, 0.7428], ["Ge", "4e", 0.4411, 0.6986, 0.0575], ["O", "4e", 0.0166, 0.0789, 0.3089], ["O", "4e", 0.0666, 0.6271, 0.6183], ["O", "4e", 0.0697, 0.1976, 0.6001], ["O", "4e", 0.2448, 0.075, 0.8292], ["O", "4e", 0.2614, 0.6348, 0.0022], ["O", "4e", 0.4243, 0.1981, 0.5843], ["O", "4e", 0.433, 0.6296, 0.6174], ["O", "4e", 0.4809, 0.0917, 0.3055]], "relaxed_in": "r²SCAN", "starting_structure": "a measured one from the Crystallography Open Database"}, "values": {"host_band_gap_eV": 5.15, "stable_charges": null, "transition_levels": [{"charges": "+1/-1", "above_valence_band_eV": null, "below_conduction_band_eV": null}]}, "ground_state": {"method": "r²SCAN", "program": "our DFT code", "energy_above_hull_meV_per_atom": 0, "magnetic_order": "none"}, "notes_on_the_results": {"notes": ["VASP then ran HSE06 on three of the defect's structures and on the perfect cell, with the atoms held. Those are the states that were stable in r²SCAN or might become so, and the hybrid hasn't tested any other charge. The valence-band top is the perfect cell's highest level, moved by r²SCAN's step from its k-point to the true top, and the gap of 5.1 eV is HSE06's by our DFT code.", "As the Fermi level rises through the gap, the defect's charge seems to go from +1 to −1. (+1/−1) isn't settled: at a charge of 0, the study in r²SCAN, with self-interaction taken out, traps its electron, and the hybrid binds it less than that study does, and by under 0.6 eV if at all, on a structure from that study. Whatever that state's energy, the charges +1 and −1 cross 4.46 eV above the valence-band top and 0.68 eV below the conduction-band bottom, so the donor level is at least that deep. The charge of −1 may not be stable at all, since the state at a charge of 0 may lie lower.", "Counting from the valence-band top, the study from r²SCAN's energies, in the same gap, has (+1/0) at 4.19 eV; (0/−1) at 4.36 eV. That study's energy at a charge of 0 isn't plain r²SCAN's, whose self-interaction tends to spread a carrier. The trapped electron's energy is taken from its orbital, as calculated in the same structure without that carrier. Not all of that study's levels are settled.", "At a charge of +1, it has 1 O at 0.97 Å. At a charge of −1, it has 1 Ga at 1.63 Å, and one O atom has moved 1.0 Å away from it.", "With self-interaction taken out, the study in r²SCAN traps an electron 0.96 eV from the conduction-band bottom, at a charge of 0. Methods can differ by half an eV or more on such a carrier, even on one structure.", "These further numbers aren't settled. A state at a charge of 0 isn't counted, since a carrier is bound less than in r²SCAN with its self-interaction taken out. If it is counted, then by HSE06's own states, at +1, 0 and −1, the metastable (+1/0) lies 0.16 eV below the conduction-band bottom.", "HSE06 often makes so wide a gap too narrow, by a few tenths of an eV or, in the widest, by over 2 eV, so levels may lie further from one edge or both than is given, and one just inside the true gap may be missed."]}, "run_times": {"this_property": ["Our DFT code, r²SCAN single point (52 atoms, 16 k-points): 18 s on 16 vCPUs (AMD EPYC).", "Our DFT code, HSE06 single point (52 atoms, 8 k-points): 2.4 min on 32 vCPUs (AMD EPYC).", "Our DFT code, r²SCAN single point with band energies (52 atoms, 36 k-points, bands at 4 k-points): 25 s on 16 vCPUs (AMD EPYC).", "Our DFT code, r²SCAN DFPT Γ-point phonons, permittivity and Born charges with their ground state (52 atoms, 16 k-points, further k-points of its own for the field's response): 5.2 min on 16 vCPUs (AMD EPYC).", "pydefect, finite-size charge corrections, 17 runs: 2 to 3 s each on 4 vCPUs (AMD EPYC), summing to 37 s.", "Its runs, timed or not, include those on the perfect crystal, and the semilocal search for the defect's structures."]}}